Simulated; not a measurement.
{"formula": "MgTiRhAl", "space_group": "F-43m", "property": "spin–orbit splittings at the band edges", "method": {"name": "r²SCAN with spin–orbit coupling", "program": "dft", "known_error": "In our tests on 11 semiconductors with no atom heavier than tellurium, r²SCAN's split-off energies were typically 5% under the measured ones (in Carrier and Wei, arXiv:cond-mat/0403409), while its gaps are usually too narrow, and its spin splittings have had only one test against measurement (Sakano et al., arXiv:1205.3005)."}, "notes": ["The bands, and so the gap, were made self-consistent with spin–orbit coupling, with no atom moved.", "The remaining notes are on the crystal's structure and ground state.", "In an intermetallic compound, boride, carbide or silicide of a transition metal, the gap in r²SCAN can be too wide as well as too narrow."], "structure": {"cell": {"a": 6.227}, "sites": [["Mg", "4a", 0, 0, 0], ["Ti", "4c", 0.25, 0.25, 0.25], ["Rh", "4b", 0.5, 0.5, 0.5], ["Al", "4d", 0.75, 0.75, 0.75]], "relaxed_in": "r²SCAN", "starting_structure": "a calculated one from the Open Quantum Materials Database"}, "values": {"r²SCAN_gap_without_the_coupling_eV": 0.87, "r²SCAN_gap_with_the_coupling_eV": 0.86, "valence_top_at": "L", "conduction_bottom_at": "X", "valence_spin_splitting_meV": 0, "valence_spin_splitting_coefficient_α_eV_Å": 0.06, "conduction_spin_splitting_meV": 0, "conduction_spin_splitting_coefficient_α_eV_Å": "under 0.05"}, "ground_state": {"method": "r²SCAN", "program": "dft", "energy_above_hull_meV_per_atom": 64, "magnetic_order": "none"}, "notes_on_the_results": {"notes": ["Without the coupling, neither edge is a threefold level that lies clear of the other bands, so no split-off energy is given.", "Spins at the valence edge: the band's two branches lie within 1 meV of each other. Near L they part by 2αk, with a linear coefficient α of 0.06 eV Å along [1 1 1] and next to nothing across it. The two branches carry next to no spin.", "Spins at the conduction edge: the band's two branches lie within 1 meV of each other. Near X they have no splitting that is linear in k, or one with a coefficient under 0.05 eV Å. The fit gives about 0.038, which is too small to be resolved here."]}, "run_times": {"this_property": ["r²SCAN+SOC single point with band energies (4 atoms, 6×6×6 k-mesh, with a search for the band edges over many further k-points): 15 s on 4 vCPUs (AMD EPYC)."]}}